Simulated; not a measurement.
{"formula": "Ti2GaN", "space_group": "P6_3/mmc", "property": "the elastic constants, and the bulk, shear and Young's moduli, in HSE06+D3", "method": {"name": "small strains in HSE06, starting from the crystal as relaxed in HSE06+D3", "program": "dft", "run_in": "HSE06+D3", "as_run": ["The DFT code strained the relaxed crystal in HSE06+D3. Its stresses are corrected for a coarse k-mesh by runs of r²SCAN+rVV10. r²SCAN+rVV10 has next to no gap there, so a second coarse mesh checks that correction."], "in_general": "The crystal is relaxed in HSE06, with D3 dispersion if its ground state is in HSE06+D3 or has layers, chains or molecules, and strained slightly along each independent direction, in its magnetic order. Each cell's atoms are relaxed on a coarse k-mesh, and r²SCAN's change of stress on a fine one corrects for that, except in magnetic, correlated or nearly gapless insulators. The moduli are Hill's means at 0 K. The DFT code relaxes the crystal and each strained cell's atoms, and gives the stresses. Our own scripts combine them and fit the constants.", "caveats": ["Those differ slightly, which adds to the error of any difference between the runs, and can by itself fail a check."]}, "notes": ["The DFT code strained the relaxed crystal in HSE06+D3. Its stresses are corrected for a coarse k-mesh by runs of r²SCAN+rVV10. r²SCAN+rVV10 has next to no gap there, so a second coarse mesh checks that correction."], "structure": {"cell": {"a": 2.935, "c": 13.089}, "sites": [["Ti", "4f", "1/3", "2/3", 0.5872], ["Ga", "2c", "1/3", "2/3", 0.25], ["N", "2a", 0, 0, 0]], "relaxed_in": "HSE06+D3", "starting_structure": "a calculated one from the Materials Project"}, "values": {"bulk_modulus_in_HSE06+D3_in_GPa": 199, "shear_modulus_in_HSE06+D3_in_GPa": 143, "Young's_modulus_in_HSE06+D3_in_GPa": 346}, "notes_on_the_results": {"notes": ["Elastic constants in GPa (atoms relaxed under strains of about 2%, x along a and y in the plane of a and b): C₁₁ = 387, C₁₂ = 95.6, C₁₃ = 118, C₃₃ = 356, C₄₄ = 153.", "A polycrystal, by Hill's mean: bulk modulus 199 GPa, shear modulus 143 GPa, Young's modulus 346 GPa, Poisson's ratio 0.21.", "With 300 k-points on the coarse mesh in place of 162, the bulk and shear moduli are 199 and 142 GPa, and single strains' stiffnesses move by up to 2%.", "Held at HSE06+D3's lattice and not its own, and with its atoms relaxed, r²SCAN+rVV10 gives a bulk modulus of 215 GPa and a shear modulus of 140 GPa."], "on_the_method": {"caveats": ["With 300 k-points on the coarse mesh in place of 162, the bulk and shear moduli are 199 and 142 GPa, and single strains' stiffnesses move by up to 2%."]}}, "run_times": {"this_calculation": ["r²SCAN+rVV10 relaxation in a fixed cell for the elastic constants, 5 runs (8 atoms, 3,174 k-points): from 15 s (3 steps) to 71 s (5 steps) on 16 vCPUs, summing to 3.5 min.", "HSE06+D3 relaxation in a fixed cell for the elastic constants, 4 runs (8 atoms, 162 k-points): from 37 s (3 steps) to 4.8 min (5 steps) on 16 vCPUs, summing to 8.9 min.", "r²SCAN+rVV10 single point for the elastic constants, 8 runs (8 atoms): from 5 s (162 k-points) to 7 s (300 k-points) on 4 vCPUs (AMD EPYC), summing to 46 s.", "r²SCAN+rVV10 single point for the elastic constants, 4 runs (8 atoms, 3,174 k-points): 9 to 43 s each on 16 vCPUs, summing to 84 s.", "HSE06+D3 single point for the elastic constants, 4 runs (8 atoms, 300 k-points): 53 s to 2.2 min each on 16 vCPUs, summing to 5.9 min.", "Together these used 5.3 vCPU-hours."]}}